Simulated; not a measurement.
{"formula": "NH4Ge3O4(BO4)", "space_group": "P-1", "property": "Seebeck coefficient against doping and temperature", "of": {"carriers": "electrons"}, "method": {"name": "Boltzmann equation at a constant relaxation time, on r²SCAN's bands with spin–orbit coupling", "program": "The DFT code and BoltzTraP2 26.3.1", "known_error": "In our only tests with gaps over 1 eV in r²SCAN, on three oxides and TiCoSb, whose gaps reach 2.2 eV, it fell short of all 14 measured coefficients, typically by a third."}, "notes": ["BoltzTraP2 interpolated the bands from 156 k-points that symmetry leaves distinct, and misses further points near the edges by about 1 meV.", "Each mass is that of one parabolic band with as many electrons and the same conductivity or Seebeck coefficient.", "The values without an axis are for grains of all orientations side by side. In so low a symmetry the axes are the conductivity's principal ones, which are found anew at each doping and temperature.", "While one sign of carrier conducts, the coefficient depends on how the relaxation time changes with energy, and not on its length. The second set of values has scattering in proportion to the density of states, which in doped crystals missed measurements by more, nearly always falling short, and sometimes had the wrong sign.", "The highest power factor is sought among the dopings of 10¹⁷ to 10²¹ per cm³ that give the coefficient the carriers' own sign, and leave the Fermi level within 0.5 eV of the gap.", "Doping only moves the Fermi level in the static crystal's bands, which is crude at 10²¹ per cm³. Phonon drag and polarons are left out, and whether the crystal can be so doped or so heated isn't calculated.", "The remaining notes are on the crystal's structure and ground state.", "The gap in r²SCAN is typically 20 to 30% too narrow, by our tests."], "caution": "Some of these results are doubtful; see the notes after them.", "structure": {"cell": {"a": 7.08, "b": 7.409, "c": 7.672, "alpha": 101.88, "beta": 103.1, "gamma": 105.56}, "sites": [["N", "2i", 0.1933, 0.3372, 0.3302], ["H", "2i", 0.036, 0.2681, 0.289], ["H", "2i", 0.2482, 0.3138, 0.2174], ["H", "2i", 0.2251, 0.4848, 0.3892], ["H", "2i", 0.2605, 0.2769, 0.4246], ["Ge", "2i", 0.2251, 0.215, 0.8007], ["Ge", "2i", 0.2478, 0.8446, 0.2657], ["Ge", "2i", 0.3415, 0.6668, 0.897], ["B", "2i", 0.3426, 0.8977, 0.6442], ["O", "2i", 0.019, 0.8942, 0.1845], ["O", "2i", 0.2418, 0.4327, 0.7372], ["O", "2i", 0.2476, 0.6503, 0.0874], ["O", "2i", 0.2504, 0.8178, 0.7798], ["O", "2i", 0.2547, 0.7523, 0.458], ["O", "2i", 0.2891, 0.0746, 0.629], ["O", "2i", 0.3897, 0.2765, 0.0294], ["O", "2i", 0.4361, 0.0604, 0.2916]], "relaxed_in": "r²SCAN", "starting_structure": "a measured one from the Crystallography Open Database"}, "values": {"net_doping_per_cm3": [1e+18, 1e+19, 1e+20, 1e+21], "seebeck_coefficient_microvolt_per_K": {"300 K": [-403, -212, -68, null], "600 K": [-494, -298, -125, null], "900 K": [-548, -351, -167, null]}, "seebeck_coefficient_with_scattering_by_density_of_states_microvolt_per_K": {"300 K": [-353, -169, -42, null], "600 K": [-443, -249, -85, null], "900 K": [-495, -299, -120, null]}, "seebeck_coefficient_by_axis_microvolt_per_K": {"best conducting": {"300 K": [-403, -213, -69, null], "600 K": [-494, -299, -125, null], "900 K": [-549, -352, -168, null]}, "second": {"300 K": [-403, -212, -68, null], "600 K": [-494, -298, -124, null], "900 K": [-548, -351, -167, null]}, "third": {"300 K": [-403, -212, -68, null], "600 K": [-493, -298, -124, null], "900 K": [-547, -350, -166, null]}}, "conductivity_over_relaxation_time_1e18_per_ohm_m_s": {"300 K": [0.056, 0.55, 5.2, null], "600 K": [0.053, 0.53, 5.1, null], "900 K": [0.051, 0.51, 4.9, null]}, "conductivity_over_relaxation_time_by_axis_1e18_per_ohm_m_s": {"best conducting": {"300 K": [0.06, 0.59, 5.6, null], "600 K": [0.058, 0.57, 5.5, null], "900 K": [0.056, 0.55, 5.3, null]}, "second": {"300 K": [0.054, 0.54, 5.1, null], "600 K": [0.052, 0.52, 5.0, null], "900 K": [0.05, 0.5, 4.8, null]}, "third": {"300 K": [0.053, 0.52, 4.9, null], "600 K": [0.05, 0.5, 4.8, null], "900 K": [0.048, 0.48, 4.6, null]}}, "fermi_level_above_the_conduction_band_bottom_eV": {"300 K": [-0.06, 0.01, 0.15, null], "600 K": [-0.17, -0.04, 0.13, null], "900 K": [-0.3, -0.12, 0.11, null]}, "conductivity_mass_in_electron_masses": {"300 K": [0.51, 0.51, 0.54, null], "600 K": [0.53, 0.53, 0.55, null], "900 K": [0.55, 0.55, 0.57, null]}, "seebeck_mass_in_electron_masses": {"300 K": [0.49, 0.5, 0.5, null], "600 K": [0.5, 0.5, 0.51, null], "900 K": [0.51, 0.51, 0.52, null]}, "highest_power_factor_over_relaxation_time_1e10_W_per_m_K2_s": {"300 K": 2.9, "600 K": 7.9, "900 K": 14}, "doping_at_that_power_factor_per_cm3": {"300 K": 3e+19, "600 K": 9e+19, "900 K": 2e+20}, "seebeck_coefficient_at_that_power_factor_microvolt_per_K": {"300 K": -130, "600 K": -134, "900 K": -138}, "gap_of_these_bands_eV": 4.05}, "ground_state": {"method": "r²SCAN", "program": "dft", "energy_above_hull_meV_per_atom": 7, "magnetic_order": "none"}, "notes_on_the_results": {"notes": ["The bands have a gap of 4.05 eV, against a gap of 4.05 eV without spin–orbit coupling.", "Within 0.3 eV of their bottom, the conduction bands have minima at Γ (one valley).", "A null Seebeck coefficient at one doping is where the Fermi level would lie over 0.5 eV beyond the gap, which wasn't calculated."]}, "run_times": {"this_property": ["r²SCAN+SOC single point with band energies, 3 runs (34 atoms, 36 k-points): from 57 s (bands at 62 k-points) to 82 s (bands at 98 k-points) on 16 vCPUs (Intel Xeon), summing to 3.3 min.", "BoltzTraP2, band interpolation and Boltzmann transport (34 atoms, 12 bands, 156 irreducible k-points): 5 s on 4 vCPUs (AMD EPYC).", "BoltzTraP2, band interpolation and search for valleys (34 atoms, 12 bands, 156 irreducible k-points): 3 s on 4 vCPUs (AMD EPYC).", "Together these used 53 vCPU-minutes."]}}